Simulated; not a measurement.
{"formula": "Ag2ZnZr2F14", "space_group": "C2/m", "property": "effective masses", "method": {"name": "r²SCAN without spin–orbit coupling or phonons, as the bare bands' conductivity masses, averaged over each edge's carriers at 300 K", "program": "The DFT code and BoltzTraP2 26.3.1", "known_error": "We have no test on magnets or on bands as narrow as its electrons' and holes', whose masses depend strongly on the functional, and whose real carriers often hop as small polarons."}, "notes": ["A carrier's mass is the harmonic mean over directions.", "The distance to the next band is the least at one k-point, among the states within 0.1 eV of the edge.", "The masses are averaged over magnetic domains.", "The moments are held in their order, which a real crystal may have lost at 300 K. Another order, even of nearly the same energy, can halve or double a heavy mass.", "The remaining notes are on the crystal's structure and ground state.", "r²SCAN can choose the wrong magnetic order, or give one to a crystal that really has none."], "caution": "Some of these results are doubtful; see the notes after them.", "values": {"electron_mass_mₑ": 4.7, "electron_masses_by_direction_mₑ": {"along b": 1.8, "along a": 19, "along c": 38}, "electron_density_of_states_mass_mₑ": 6.3, "effective_density_of_conduction_states_at_300_K_per_cm3": 4e+20, "distance_to_the_next_conduction_band_of_its_spin_eV": 0.06, "hole_mass_mₑ": 4.5, "hole_masses_by_direction_mₑ": {"along b": 1.8, "at 19° from [10−1]": 14, "at 18° from [101]": 34}, "hole_density_of_states_mass_mₑ": 5.6, "effective_density_of_valence_states_at_300_K_per_cm3": 3.3e+20, "distance_to_the_next_valence_band_of_its_spin_eV": 0.09}, "structure": {"cell": {"a": 9.021, "b": 6.643, "c": 9.157, "beta": 91}, "sites": [["Ag", "4i", 0.1915, 0, 0.3881], ["Zn", "2a", 0, 0, 0], ["Zr", "4i", 0.392, 0, 0.7946], ["F", "2b", 0, 0.5, 0], ["F", "2c", 0, 0, 0.5], ["F", "4i", 0.1926, 0, 0.8866], ["F", "4i", 0.4011, 0, 0.2871], ["F", "8j", 0.0847, 0.202, 0.1428], ["F", "8j", 0.1835, 0.32, 0.3796]], "relaxed_in": "r²SCAN", "starting_structure": "a calculated one from the Materials Project"}, "ground_state": {"method": "r²SCAN", "program": "dft", "energy_above_hull_meV_per_atom": 7, "magnetic_order": "antiferromagnetic"}, "notes_on_the_results": {"notes": ["The gap of these bands, 1.09 eV, is well under HSE06's, 2.96, so their edges may be other states than the real ones, or have other shapes.", "The magnetic cell is twice as large as the crystal's primitive cell. That folds the bands, so the next band can be the same one, brought from another wavevector.", "The remaining notes are on the crystal's structure and ground state.", "Without a U, the gap in r²SCAN of a compound with moments on an open d shell can be several times too narrow."]}, "run_times": {"this_property": ["r²SCAN single point with band energies, 9 runs (38 atoms, 64 k-points, spin-polarised): from 93 s (bands at 160 k-points) to 5.5 min (bands at 131 k-points) on 16 vCPUs (Intel Xeon), summing to 27 min.", "BoltzTraP2, band interpolation and Boltzmann transport (38 atoms, 10 bands, 574 irreducible k-points): 6 s on 4 vCPUs (Intel Xeon).", "Together these used 7.1 vCPU-hours."]}}